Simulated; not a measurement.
{"formula": "BaHgSe2", "space_group": "Pmc2_1", "property": "electric field gradients and quadrupole couplings", "method": {"name": "r²SCAN+rVV10", "program": "dft", "known_error": "These runs use's own PAW data, which differ from the ground state's."}, "notes": ["The gradients are for atoms at rest. Vzz is the tensor's principal value of largest size. A coupling is the size of eQVzz/h, for the isotope's tabulated quadrupole moment Q (Stone, IAEA, INDC(NDS)-0833, 2021). A site's number counts its element's sites in the structure's order.", "Spin–orbit coupling is left out, which can move the gradients at and beside Hg. In our tests it moved some heavy elements' by next to nothing, and Bi's in Bi₂Se₃ by over half.", "The remaining notes are on the crystal's structure and ground state.", "Without spin–orbit coupling, a narrow gap in r²SCAN+rVV10 of a compound of Sb, Te, Hg or Tl can be too wide as well as too narrow."], "values": {"sites": {"Ba1": {"Vzz_1e21_V_per_m2": -3.56, "asymmetry": 0.37, "isotope": "137Ba", "quadrupole_coupling_size_MHz": 20.3, "highest_NQR_line_MHz": 10.4}, "Ba2": {"Vzz_1e21_V_per_m2": -1.6, "asymmetry": 0.74, "isotope": "137Ba", "quadrupole_coupling_size_MHz": 9.13, "highest_NQR_line_MHz": 4.97}, "Hg1": {"Vzz_1e21_V_per_m2": 42.5, "asymmetry": 0.26, "Vzz_axis": "at 87° to its shortest bond (to Se)", "isotope": "201Hg", "quadrupole_coupling_size_MHz": 398, "highest_NQR_line_MHz": 201}, "Hg2": {"Vzz_1e21_V_per_m2": -62.3, "asymmetry": 0.1, "Vzz_axis": "towards a neighbouring Se", "isotope": "201Hg", "quadrupole_coupling_size_MHz": 583, "highest_NQR_line_MHz": 292}, "Se1": {"Vzz_1e21_V_per_m2": -24.5, "asymmetry": 0.71}, "Se2": {"Vzz_1e21_V_per_m2": 31.7, "asymmetry": 0.01}, "Se3": {"Vzz_1e21_V_per_m2": 34.6, "asymmetry": 0.01}, "Se4": {"Vzz_1e21_V_per_m2": 32.6, "asymmetry": 0.02}}}, "structure": {"cell": {"a": 4.374, "b": 14.906, "c": 7.608}, "sites": [["Ba", "2a", 0, 0.1012, 0], ["Ba", "2a", 0, 0.3916, 0.3201], ["Hg", "2b", 0.5, 0.1433, 0.5066], ["Hg", "2b", 0.5, 0.3515, 0.8395], ["Se", "2a", 0, 0.2263, 0.621], ["Se", "2b", 0.5, 0.0164, 0.2755], ["Se", "2b", 0.5, 0.2603, 0.1116], ["Se", "2b", 0.5, 0.4701, 0.6113]], "relaxed_in": "r²SCAN+rVV10", "starting_structure": "a measured one from the Crystallography Open Database"}, "ground_state": {"method": "r²SCAN+rVV10", "program": "dft", "energy_above_hull_meV_per_atom": 0, "magnetic_order": "none"}, "notes_on_the_results": {"notes": ["We haven't compared a gradient at Hg1 and Hg2 with measurement, so the known error doesn't cover it."]}, "run_times": {"this_property": ["r²SCAN+rVV10 single point with electric field gradients (16 atoms, 80 k-points): 86 s on 4 vCPUs (Intel Xeon)."]}}